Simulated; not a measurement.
{"formula": "BaSn2S5", "space_group": "Pccn", "property": "relaxed structure and ground state", "method": {"name": "r²SCAN+D3", "program": "dft", "in_general": "The crystal is relaxed with density functional theory in a plane-wave PAW code, using r²SCAN+D3, with spin. That is r²SCAN, a meta-GGA functional, with the D3(BJ) correction for dispersion forces. DFT starts from a learned potential's guess (PET-MAD or PET-OMat) where that lies near the starting structure, and from the starting structure too where the guess goes far. A few collinear magnetic orders are tried wherever a moment survives, and the relaxation keeps the starting symmetry unless such an order lowers it. All this is at 0 K, for perfectly ordered crystals, without zero-point energy, spin–orbit coupling or a Hubbard U. D3 adds an attraction between pairs of atoms, whose strength goes by their elements and their numbers of neighbours. It is used with Becke–Johnson damping and without its three-body term. D4 has one, but its pair terms differ too, since they depend on charges and have other fitted numbers. In the binding between layers, chains or molecules, that difference outweighed the triples in about half of 38 crystals that we compared. For some elements the pairs' strength can change abruptly with the number of neighbours, which put steps of up to 75 meV per atom in the energies of their measured crystals as we scaled the cells. Such steps turned up with Cr, Mn, Fe, Co, Ni, Ge, Mo, Tc, Ru, Pd, In, Sn, W, Re, Tl and Pb, though seldom with some of them."}, "notes": ["The dispersion term of r²SCAN+D3 can change abruptly with an atom's number of neighbours. As we scaled measured crystals' cells, this put steps of up to 6 meV per atom in the energies of some with Sn. We didn't check this crystal or its elements' references for such a step. One could make its cell and energy wrong."], "structure": {"cell": {"a": 6.67, "b": 10.69, "c": 11.367}, "sites": [["Ba", "4c", 0.25, 0.25, 0.1983], ["Sn", "8e", 0.2464, 0.5596, 0.4718], ["S", "4d", 0.25, 0.75, 0.3445], ["S", "8e", 0.0499, 0.5285, 0.6502], ["S", "8e", 0.0707, 0.1355, 0.4364]], "relaxed_in": "r²SCAN+D3", "starting_structure": "a measured one from the Crystallography Open Database", "before_relaxation": {"space_group": "Pccn", "cell": {"a": 6.674, "b": 10.607, "c": 11.394}, "sites": [["Ba", "4c", 0.25, 0.25, 0.198], ["Sn", "8e", 0.2465, 0.5596, 0.4728], ["S", "4d", 0.25, 0.75, 0.3455], ["S", "8e", 0.0501, 0.5292, 0.6492], ["S", "8e", 0.0702, 0.1349, 0.4349]]}}, "values": {"volume_Å3_per_atom": 25.33, "density_g_per_cm3": 4.38, "formation_energy_eV_per_atom": -1.049, "band_gap_eV": 2.01, "least_direct_gap_eV": 2.08, "magnetic_order": "none"}, "measured": ["Measured at an unlisted temperature: a = 6.674 Å, b = 10.607 Å and c = 11.394 Å (Luo et al., Inorganic Chemistry, 2012; COD 4331672). The relaxed volume is 0.5% larger. In the measured cell, the relaxed fractional coordinates put every atom within 0.02 Å of its measured place."], "notes_on_the_results": {"notes": ["Relaxed BaSn₂S₅: space group Pccn, 32 atoms in the primitive cell, 25.33 Å³ per atom, 4.38 g/cm³", "Neighbours: Ba has 10 S at 3.20 to 3.55 Å. Sn has 5 S at 2.44 to 2.59 Å [SnS₅ trigonal bipyramid]. S1 has 2 Sn at 2.50 Å (109° apart) and 2 Ba at 3.37 Å. S2 has 2 Sn at 2.44 and 2.59 Å (91° apart) and 2 Ba at 3.31 and 3.55 Å. S3 has 2 Sn at 2.45 and 2.54 Å (95° apart) and 2 Ba at 3.20 and 3.43 Å. The shortest Sn–Sn distance is 3.58 Å.", "Formation energy: −1.049 eV per atom, from bcc Ba (space group Im-3m), grey Sn (space group Fd-3m) and orthorhombic S₈ (space group Fddd).", "Magnetism: no moments survive from a start with parallel spins.", "Band gap (r²SCAN+D3): 2.01 eV, indirect, from a point near k = (0, 0, 0.39) to Γ. At their nearest, the two edges' k-points lie 0.21 Å⁻¹ apart. The least direct gap is 2.08 eV, at Γ. Here k is in the reciprocal axes of the conventional cell."]}, "run_times": {"this_calculation": ["The learned potential PET-MAD, first guess at the structure, which DFT may not use (32 atoms): 12 s on 4 vCPUs (AMD EPYC).", "r²SCAN+D3 single point (32 atoms, 12 k-points, spin-polarised): 62 s on 4 vCPUs (AMD EPYC).", "r²SCAN+D3 single point (32 atoms, 54 k-points): 9 s on 16 vCPUs (AMD EPYC).", "r²SCAN+D3 relaxation (32 atoms, 12 k-points, 6 steps): 12 s on 16 vCPUs (AMD EPYC).", "r²SCAN+D3 single point with band energies, 3 runs (32 atoms, 12 k-points): from 8 s (bands at 7 k-points) to 17 s (bands at 48 k-points) on 16 vCPUs (AMD EPYC), summing to 34 s.", "s-dftd3, D3 dispersion energies at several volumes (32 atoms): 1 s on 4 vCPUs (Intel Xeon).", "Together these used 20 vCPU-minutes."]}}